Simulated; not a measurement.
{"subject": "GaAlAs₂ with Te on 6.25% of the As sites (1.4×10²¹ cm⁻³)", "series": ["Dopants on 6.25% of the As sites of GaAlAs₂ (1.4×10²¹ cm⁻³)", "Te on As in GaAlAs₂"], "host": {"name": "GaAlAs₂", "space_group": "P-4m2", "conventional_vectors_ang": {"a": [0.0, -4.014, 0.0], "b": [4.014, 0.0, 0.0], "c": [0.0, 0.0, 5.669]}, "about": "Its lattice was relaxed beforehand in our DFT code, with r²SCAN. It's an ordered model of an alloy whose real crystals are usually disordered.", "conduction_edge_at": "R", "valence_edge_at": "Γ"}, "cell": {"about": "One neutral dopant in a periodic cell with the undoped lattice, so the dopants form an ordered array, all of them substitutional, with no pairs, clusters or compensating defects. It doesn't show whether so much can be dissolved, or how much of it would be active in a real sample. In particular, one neutral dopant can't form a negative DX centre by taking another's electron.", "formula": "Ga8Al8As15Te", "nearest_dopants_apart_ang": 9.8, "vectors_ang": [[0.0, 8.028, 5.669], [8.028, 0.0, -5.669], [-8.028, 0.0, -5.669]]}, "structure": {"method": "r²SCAN in VASP 6.6.1 (our patched build), on a k-mesh of 3×3×3, through Γ, with our own optimiser. PBEsol first relaxed 6 starts with no symmetry in a cell of 64 atoms: the dopant on its site, with its neighbours moved out or in, with a bond broken in either of two ways, and shaken. r²SCAN then relaxed the lowest few there, each with the symmetry that it nearly had, and the best once more with no symmetry and a bond stretched. The lowest, and up to three others that might be lower at this concentration, were then relaxed in this cell. A form with less symmetry is taken only if it's lower by about 0.03 eV. In r²SCAN, a dopant whose valence differs from the replaced atom's began with a moment, and unless one is given lost it, or was lower without it. A hybrid's own relaxation, which wasn't run, might trap a carrier that this leaves free.", "site": "As site, beside 2 Al and 2 Ga", "point_group": "mm2", "keeps_the_site's_symmetry": true, "dopant's_move_ang": 0.01, "bonds_ang": ["Al 2.663", "Al 2.663", "Ga 2.703", "Ga 2.703"], "the_replaced_atom's_bonds_ang": ["Al 2.454", "Al 2.454", "Ga 2.460", "Ga 2.460"], "atoms_near_the_dopant_ang": ["Te 0.000 0.000 0.000", "Al 2.172 0.000 1.541", "Al -2.172 0.000 1.541", "Ga 0.000 -2.210 -1.556", "Ga 0.000 2.210 -1.556", "As 2.012 -2.031 2.854", "As -2.012 -2.031 2.854", "As -2.012 2.031 2.854", "As 2.012 2.031 2.854", "As 4.044 0.000 0.000", "As -4.044 0.000 0.000", "As 0.000 4.051 0.032", "As 0.000 -4.051 0.032", "As -2.040 -2.013 -2.865", "As 2.040 -2.013 -2.865", "As -2.040 2.013 -2.864", "As 2.040 2.013 -2.864"]}, "lattice_strain": {"method": "r²SCAN in VASP 6.6.1 (our patched build): the doped cell's stress, less the undoped cell's and corrected for the plane waves' cutoff and the forces left on its atoms, over the host's stiffness. This is the strain that would free the cell, to first order, averaged over the dopant's orientations. It includes the free carriers' own effect. The bands below are at the undoped lattice, and the gap's further change is the undoped host's under this strain, in r²SCAN.", "known_error": "Against measured lattices, for 17 dopants in Si, Ge, diamond, GaAs, GaSb and two oxides, the median error in the strain over the dopants' density was 0.25 Å³, or 9%, with every sign right, which passed our check. In those oxides, Nb's in SrTiO₃ was 1% too large, and Sn's in In₂O₃ 37% too small. It has no layered host. ", "mean_linear_strain_percent": 0.628, "by_axis_percent": {"across c": 0.573, "along c": 0.739}, "linear_strain_over_the_dopants'_density_ang3": 4.59, "gap's_further_change_eV": -0.065}, "bands": {"method": "Each method is a self-consistent run in VASP 6.6.1 (our patched build) on the structure above, with a Gaussian smearing of 0.08 eV and no spin–orbit coupling. Our own script unfolds its orbitals by projecting them on the host's Bloch states. A doped cell's band edge is where most of the weight of the host's edge state has gone, so the dopant's own states may lie in the gap beyond it. Where the dopant splits degenerate states, an edge or valley is the mean of those that fold onto one k-point of the cell. Changes are from the same cell with no dopant, and an edge's own shift is against the mean potential at the cores of the host's atoms beyond the dopant's neighbours. A share on an atom is that of the weight within all the atoms' spheres. Carriers count as free where over half of their orbital (or 35%, if that gives a whole number of them) lies on the host's few states nearest the edge, or nearly all on its nearest dozen, and the edge itself holds some. Two filled orbitals that share one such state evenly count as one. The plane waves reach 430 eV, with the PAW files Al_GW, As_GW, Ga_d_GW and Te_GW. The undoped host's Fermi surface for that many carriers comes from fine k-meshes of its primitive cell, in the same method, at 0 K, and gives the rigid bands' values. The unfolded band's shift and slope at 4 pairs of k-points then give the values with the dopant, and those with the same carriers in a uniform background in its place. Those points lie away from the array's Bragg planes, on HSE06's surface for the nearest of 0.5, 1, 2 or 3 carriers in the cell. An ordered array also slows an orbital just by mixing in the host's states that it folds nearby, as a random alloy wouldn't. So the slope is divided by that which the same mixture of up to 14 of the nearest would have in the rigid bands. The Fermi level and the edges keep the array's repulsion between those states, except among nearly level ones, whose mean is taken. The optical mass is ne²/ε₀ωp², with ωp unscreened, so a measured plasma edge lies lower by about √ε∞. It has no enhancement by phonons. None of these functionals has the carriers' dynamical screening, which narrows a real doped crystal's gap, and only the hybrid has part of their exchange. The absorption edge is the lowest vertical transition that the carriers don't block, whether or not it's allowed, with no excitons or band tails. The band that holds no carriers is taken to shift as its edge does.", "known_error": "The masses missed our check against measured plasma energies: for 10 pairs of host and dopant, HSE06's median error was 32%, and the meta-GGAs' 19 to 34%. In HSE06, Mo in In₂O₃ got no mass, and counts as a miss. P in Ge was within 1%, Sn in In₂O₃ about 10% too light, C in GaAs 45% too heavy, and Nb in SrTiO₃ 65% too light. Two labs' masses for Al in ZnO themselves differ by a factor of 1.8. The rise of the absorption edge, or of the Fermi level over the valence edge, missed our check: for 10 donors in oxides and GaN, HSE06's was always above the measured one, by a median of 0.24 eV, or 82%, and the meta-GGAs' by 0.23 to 0.29 eV. It had the right order in 39 of the 41 pairs of one lab's samples that differ by over 0.05 eV. The gap's narrowing by carriers missed our check: for Si in β-Ga₂O₃ and Zn in GaAs, HSE06 gave only about 12% of that inferred from measurements, and the meta-GGAs about 5%. In our tests on F in ZnO and Al in Si, a cutoff of 620 eV with finer grids moved the meta-GGAs' change of gap, Fermi level and mass by at most 1%. For Al in 54 atoms of Si, a finer k-mesh moved HSE06's by 3%, 1% and under 1%. The array's shape matters. For 147 dopants in two shapes of cell, scaled to one concentration, r²SCAN's change of gap differed by a median of 0.012 eV (28% of it), and for one in ten by over 0.04 eV, or more than its own size. Between two shapes of cell, for 120 donors and acceptors in r²SCAN, the dopant's effect on the Fermi level differed by a median of 0.006 eV (2% of its depth), and for one in ten by over 0.04 eV (9%). Its effect on the mass differed by under 4% of the mass for nine in ten. ", "HSE06, a screened hybrid": {"k_mesh": "2×2×2, shifted off Γ", "spin": "It was run without spin.", "outcome": "Each dopant gives 1 free electron to the host's conduction band, or 1.4×10²¹ cm⁻³.", "undoped_gap_eV": 1.824, "gap_change_eV": 0.02, "conduction_edge": {"shift_eV": -0.068, "weight_kept_percent": 99, "on_the_dopant_percent": 3.1}, "valence_edge": {"shift_eV": -0.089, "weight_kept_percent": 99, "on_the_dopant_percent": 6.0}, "next_valleys": [{"band": "conduction", "at": "Γ", "from_the_edge_when_undoped_eV": 0.049, "change_eV": null}, {"band": "conduction", "at": "0.94 of the way from Γ to M", "from_the_edge_when_undoped_eV": 0.254, "change_eV": -0.052}], "free_electrons": {"with_the_dopant": {"fermi_level_above_the_conduction_edge_eV": 0.496, "fermi_level_above_the_valence_edge_eV": 2.34, "absorption_edge's_rise_eV": 0.476, "optical_mass_in_electron_masses": 0.357, "unscreened_plasma_energy_eV": 2.3}, "undoped_in_a_uniform_background": {"gap_change_eV": -0.018, "fermi_level_above_the_conduction_edge_eV": 0.505, "absorption_edge's_rise_eV": 0.446, "optical_mass_in_electron_masses": 0.352, "unscreened_plasma_energy_eV": 2.31}, "undoped_with_rigid_bands": {"fermi_level_above_the_conduction_edge_eV": 0.515, "absorption_edge's_rise_eV": 0.475, "optical_mass_in_electron_masses": 0.354, "optical_mass_by_axis": {"across c": 0.339, "along c": 0.389}, "unscreened_plasma_energy_eV": 2.31, "states_at_the_fermi_level_per_eV_cm3": 7e+21}}, "band_at_the_fermi_surface": {"slope_over_the_undoped_band's": 0.99, "at_each_pair_of_k_points": [1.0, 1.02, 0.99, 0.98], "with_only_the_seven_nearest_put_down_to_the_array": 0.99, "with_the_array's_own_slowing": 0.98, "weight_kept_percent": 98, "on_the_dopant_percent": 4.1, "mostly_in_its_shell": "s", "on_the_replaced_atom_when_undoped_percent": 2.5}}, "r²SCAN, a meta-GGA": {"k_mesh": "6×6×6, shifted off Γ", "spin": "It was run without spin.", "outcome": "Each dopant gives 1 free electron to the host's conduction band, or 1.4×10²¹ cm⁻³.", "undoped_gap_eV": 1.448, "gap_change_eV": 0.03, "conduction_edge": {"shift_eV": -0.065, "weight_kept_percent": 99, "on_the_dopant_percent": 3.1, "split_between": [{"shift_eV": -0.085, "weight_percent": 50}, {"shift_eV": -0.045, "weight_percent": 49}]}, "valence_edge": {"shift_eV": -0.095, "weight_kept_percent": 99, "on_the_dopant_percent": 5.9}, "next_valleys": [{"band": "conduction", "at": "Γ", "from_the_edge_when_undoped_eV": 0.074, "change_eV": -0.039}, {"band": "conduction", "at": "0.94 of the way from Γ to M", "from_the_edge_when_undoped_eV": 0.303, "change_eV": -0.036}], "free_electrons": {"with_the_dopant": {"fermi_level_above_the_conduction_edge_eV": 0.539, "fermi_level_above_the_valence_edge_eV": 2.017, "absorption_edge's_rise_eV": 0.506, "optical_mass_in_electron_masses": 0.369, "unscreened_plasma_energy_eV": 2.26}, "undoped_in_a_uniform_background": {"gap_change_eV": -0.006, "fermi_level_above_the_conduction_edge_eV": 0.548, "absorption_edge's_rise_eV": 0.479, "optical_mass_in_electron_masses": 0.364, "unscreened_plasma_energy_eV": 2.28}, "undoped_with_rigid_bands": {"fermi_level_above_the_conduction_edge_eV": 0.552, "absorption_edge's_rise_eV": 0.488, "optical_mass_in_electron_masses": 0.365, "optical_mass_by_axis": {"across c": 0.347, "along c": 0.408}, "unscreened_plasma_energy_eV": 2.27, "states_at_the_fermi_level_per_eV_cm3": 7.2e+21}, "rigid_bands'_change_with_spin_orbit_coupling": {"fermi_level's_depth_eV": -0.001, "optical_mass_percent": 0}}, "band_at_the_fermi_surface": {"slope_over_the_undoped_band's": 0.99, "at_each_pair_of_k_points": [1.0, 1.0, 0.99, 0.98], "with_only_the_seven_nearest_put_down_to_the_array": 0.99, "with_the_array's_own_slowing": 0.98, "weight_kept_percent": 98, "on_the_dopant_percent": 4.1, "mostly_in_its_shell": "p", "on_the_replaced_atom_when_undoped_percent": 2.5}}, "TASK, a meta-GGA made for band gaps": {"k_mesh": "6×6×6, shifted off Γ", "spin": "It was run without spin.", "outcome": "Each dopant gives 1 free electron to the host's conduction band, or 1.4×10²¹ cm⁻³.", "undoped_gap_eV": 1.993, "gap_change_eV": 0.007, "conduction_edge": {"shift_eV": -0.091, "weight_kept_percent": 99, "on_the_dopant_percent": 3.1}, "valence_edge": {"shift_eV": -0.098, "weight_kept_percent": 99, "on_the_dopant_percent": 5.7}, "next_valleys": [{"band": "conduction", "at": "Γ", "from_the_edge_when_undoped_eV": 0.159, "change_eV": -0.067}, {"band": "conduction", "at": "0.94 of the way from Γ to M", "from_the_edge_when_undoped_eV": 0.352, "change_eV": -0.048}], "free_electrons": {"with_the_dopant": {"fermi_level_above_the_conduction_edge_eV": 0.576, "fermi_level_above_the_valence_edge_eV": 2.577, "optical_mass_in_electron_masses": 0.381, "unscreened_plasma_energy_eV": 2.23}, "undoped_in_a_uniform_background": {"gap_change_eV": -0.034, "fermi_level_above_the_conduction_edge_eV": 0.587, "optical_mass_in_electron_masses": 0.376, "unscreened_plasma_energy_eV": 2.24}, "undoped_with_rigid_bands": {"fermi_level_above_the_conduction_edge_eV": 0.586, "optical_mass_in_electron_masses": 0.38, "optical_mass_by_axis": {"across c": 0.363, "along c": 0.421}, "unscreened_plasma_energy_eV": 2.23, "states_at_the_fermi_level_per_eV_cm3": 6.9e+21}}, "band_at_the_fermi_surface": {"slope_over_the_undoped_band's": 1.0, "at_each_pair_of_k_points": [1.01, 1.01, 1.0, 0.99], "with_only_the_seven_nearest_put_down_to_the_array": 1.0, "with_the_array's_own_slowing": 0.99, "weight_kept_percent": 98, "on_the_dopant_percent": 4.2, "mostly_in_its_shell": "p", "on_the_replaced_atom_when_undoped_percent": 2.5}}, "LAK, a meta-GGA made for gaps and bonding": {"k_mesh": "6×6×6, shifted off Γ", "spin": "It was run without spin.", "outcome": "Each dopant gives 1 free electron to the host's conduction band, or 1.4×10²¹ cm⁻³.", "undoped_gap_eV": 1.808, "gap_change_eV": 0.019, "conduction_edge": {"shift_eV": -0.073, "weight_kept_percent": 99, "on_the_dopant_percent": 3.3}, "valence_edge": {"shift_eV": -0.092, "weight_kept_percent": 99, "on_the_dopant_percent": 5.8}, "next_valleys": [{"band": "conduction", "at": "Γ", "from_the_edge_when_undoped_eV": 0.142, "change_eV": null}, {"band": "conduction", "at": "0.94 of the way from Γ to M", "from_the_edge_when_undoped_eV": 0.247, "change_eV": -0.029}], "free_electrons": {"with_the_dopant": {"fermi_level_above_the_conduction_edge_eV": 0.487, "fermi_level_above_the_valence_edge_eV": 2.315, "absorption_edge's_rise_eV": 0.372, "optical_mass_in_electron_masses": 0.389, "unscreened_plasma_energy_eV": 2.2}, "undoped_in_a_uniform_background": {"gap_change_eV": -0.005, "fermi_level_above_the_conduction_edge_eV": 0.496, "absorption_edge's_rise_eV": 0.357, "optical_mass_in_electron_masses": 0.384, "unscreened_plasma_energy_eV": 2.22}, "undoped_with_rigid_bands": {"fermi_level_above_the_conduction_edge_eV": 0.498, "absorption_edge's_rise_eV": 0.364, "optical_mass_in_electron_masses": 0.385, "optical_mass_by_axis": {"across c": 0.368, "along c": 0.423}, "unscreened_plasma_energy_eV": 2.22, "states_at_the_fermi_level_per_eV_cm3": 7.5e+21}}, "band_at_the_fermi_surface": {"slope_over_the_undoped_band's": 0.99, "at_each_pair_of_k_points": [0.99, 1.0, 0.99, 0.98], "with_only_the_seven_nearest_put_down_to_the_array": 0.99, "with_the_array's_own_slowing": 0.98, "weight_kept_percent": 98, "on_the_dopant_percent": 4.4, "mostly_in_its_shell": "s", "on_the_replaced_atom_when_undoped_percent": 2.5}}, "agreement": "The methods agree on the number of free carriers. At the undoped lattice the gap widens in HSE06, r²SCAN and LAK, and changes by no more than 0.01 eV in TASK. Against the rigid bands', the optical mass changes by no more than 8% in HSE06, r²SCAN, TASK and LAK."}, "run_times": ["PBEsol relaxation of a doped cell in VASP, 6 runs (64 atoms): 169 to 355 s each on 8 vCPUs (AMD EPYC, Intel Xeon).", "r²SCAN relaxation of a doped cell in VASP, 2 runs (64 atoms): 1,471 to 5,103 s each on 32 vCPUs (Intel Xeon).", "r²SCAN relaxation of a doped cell in VASP (32 atoms): 505 s on 16 vCPUs (Intel Xeon).", "r²SCAN bands of the doped cell in VASP (32 atoms): 691 s on 32 vCPUs (Intel Xeon).", "r²SCAN stress of the doped cell in VASP (32 atoms): 1,118 s on 32 vCPUs (AMD EPYC).", "r²SCAN stress of the undoped cell in VASP (32 atoms): 920 s on 16 vCPUs (AMD EPYC).", "r²SCAN bands of the undoped cell in VASP (32 atoms): 446 s on 32 vCPUs (AMD EPYC).", "r²SCAN bands of the undoped cell with carriers in a uniform background in VASP (32 atoms): 419 s on 32 vCPUs (Intel Xeon).", "TASK bands of the doped cell in VASP (32 atoms): 440 s on 32 vCPUs (AMD EPYC).", "TASK bands of the undoped cell in VASP (32 atoms): 481 s on 32 vCPUs (AMD EPYC).", "TASK bands of the undoped cell with carriers in a uniform background in VASP (32 atoms): 734 s on 32 vCPUs (Intel Xeon).", "LAK bands of the doped cell in VASP (32 atoms): 767 s on 32 vCPUs (AMD EPYC).", "LAK bands of the undoped cell in VASP (32 atoms): 472 s on 32 vCPUs (Intel Xeon).", "LAK bands of the undoped cell with carriers in a uniform background in VASP (32 atoms): 616 s on 32 vCPUs (AMD EPYC).", "HSE06 bands of the doped cell in VASP (32 atoms): 1,004 s on 32 vCPUs (AMD EPYC).", "HSE06 bands of the undoped cell in VASP (32 atoms): 800 s on 32 vCPUs (Intel Xeon).", "HSE06 bands of the undoped cell with carriers in a uniform background in VASP (32 atoms): 1,118 s on 32 vCPUs (AMD EPYC)."]}